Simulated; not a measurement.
{"series": "on several surfaces: SnMe₄ binds at X–H and loses Me as CH₄", "what_changes": "the surface", "about": "These values are gathered from the members' own records, and the series may have further members that aren't given here. A pair of members is compared in the methods that have both. The methods disagree on it if two put it in opposite orders, each by more than any stated margin, and it's otherwise too close to tell if one is within that margin. Signs are counted likewise. A percentage is null where the mean size is within the margin. Agreement between methods doesn't show that they're right.", "quantities": [{"quantity": "the barrier from the lowest earlier minimum on the surface to the saddle, in eV", "methods_and_checks": ["Plane-wave PAW DFT on slabs in the DFT code, with no zero-point terms. A learned potential proposed the structures, r²SCAN+rVV10 converged them, and any other method is a single point on those. This sort of step missed our check against measurements. Against 4 measured apparent activation energies, of silanes with silica's OH and of water with Al–CH₃, with zero-point terms added, r²SCAN+rVV10 was off by 0.27 eV on average (31% of their mean size), and too low in 2. On the same structures the error was 0.26 eV (30%) in HSE06-D3(BJ), 0.28 eV (33%) in rev-vdW-DF2, 0.48 eV (56%) in RPBE. Of 5 differences over 0.3 eV between those cases, r²SCAN+rVV10 had the right sign in 3, and was off by 0.45 eV (55%) on average. One reference was measured in supercritical CO₂, and one is our slope through two measured rates. No barrier of a metal precursor, or on a nitride, was checked. As a rough test of energies, one molecule's ligand exchanges in r²SCAN+rVV10 released this share of a whole cycle's measured heat, which includes the film's condensation: 72% for Al₂O₃. RPBE has no dispersion term, so can put a state that dispersion binds, as it does a large adsorbed molecule, far too high. The methods' agreement is therefore also counted without it."], "members": [{"member": "hydroxylated bixbyite In₂O₃(111), with 3.4 bridging OH per nm²", "r²SCAN+rVV10": 0.98, "HSE06-D3(BJ)": 1.06, "rev-vdW-DF2": 1.14, "RPBE": 1.49}, {"member": "hydroxylated rutile SnO₂(110), with 4.7 terminal OH and 4.7 bridging OH per nm²", "r²SCAN+rVV10": 1.19, "HSE06-D3(BJ)": 1.25, "rev-vdW-DF2": 1.19, "RPBE": 1.54, "ωB97M-V": 1.38}, {"member": "hydroxylated wurtzite ZnO(0001), with 5.6 bridging OH per nm²", "r²SCAN+rVV10": 0.61, "HSE06-D3(BJ)": 0.73, "rev-vdW-DF2": 0.72, "RPBE": 1.12, "ωB97M-V": 0.76}, {"member": "hydroxylated β-Ga₂O₃(010), with 5.8 terminal OH and 5.8 bridging OH per nm²", "r²SCAN+rVV10": 1.38, "HSE06-D3(BJ)": 1.47, "rev-vdW-DF2": 1.36, "RPBE": 1.4, "ωB97M-V": 1.55}], "agreement": {"margin": 0.03, "all methods but RPBE": {"on_each_member's_sign": {"agree": 4, "disagree": 0}, "on_each_pair's_order": {"agree": 6, "disagree": 0}}, "all methods": {"on_each_member's_sign": {"agree": 4, "disagree": 0}, "on_each_pair's_order": {"agree": 4, "disagree": 2}}, "HSE06-D3(BJ) against r²SCAN+rVV10": {"on_each_member's_sign": {"agree": 4, "disagree": 0}, "on_each_pair's_order": {"agree": 6, "disagree": 0}, "mean_difference": 0.0875, "mean_absolute_difference_as_percent_of_the_mean_size": 8.4, "mean_absolute_difference_in_changes_between_members_as_percent_of_their_mean_size": 7.5}, "rev-vdW-DF2 against r²SCAN+rVV10": {"on_each_member's_sign": {"agree": 4, "disagree": 0}, "on_each_pair's_order": {"agree": 6, "disagree": 0}, "mean_difference": 0.0625, "mean_absolute_difference_as_percent_of_the_mean_size": 7.0, "mean_absolute_difference_in_changes_between_members_as_percent_of_their_mean_size": 25.8}, "ωB97M-V against r²SCAN+rVV10": {"on_each_member's_sign": {"agree": 3, "disagree": 0}, "on_each_pair's_order": {"agree": 3, "disagree": 0}, "mean_difference": 0.17, "mean_absolute_difference_as_percent_of_the_mean_size": 16.0, "mean_absolute_difference_in_changes_between_members_as_percent_of_their_mean_size": 5.2}, "RPBE against r²SCAN+rVV10": {"on_each_member's_sign": {"agree": 4, "disagree": 0}, "on_each_pair's_order": {"agree": 4, "disagree": 2}, "mean_difference": 0.348, "mean_absolute_difference_as_percent_of_the_mean_size": 33.4, "mean_absolute_difference_in_changes_between_members_as_percent_of_their_mean_size": 64.7}}}, {"quantity": "the largest rise on the whole way from the reactants to the products, any desorption included, in eV", "methods_and_checks": ["Plane-wave PAW DFT on slabs in the DFT code, with no zero-point terms. A learned potential proposed the structures, r²SCAN+rVV10 converged them, and any other method is a single point on those. This sort of step missed our check against measurements. Against 4 measured apparent activation energies, of silanes with silica's OH and of water with Al–CH₃, with zero-point terms added, r²SCAN+rVV10 was off by 0.27 eV on average (31% of their mean size), and too low in 2. On the same structures the error was 0.26 eV (30%) in HSE06-D3(BJ), 0.28 eV (33%) in rev-vdW-DF2, 0.48 eV (56%) in RPBE. Of 5 differences over 0.3 eV between those cases, r²SCAN+rVV10 had the right sign in 3, and was off by 0.45 eV (55%) on average. One reference was measured in supercritical CO₂, and one is our slope through two measured rates. No barrier of a metal precursor, or on a nitride, was checked. As a rough test of energies, one molecule's ligand exchanges in r²SCAN+rVV10 released this share of a whole cycle's measured heat, which includes the film's condensation: 72% for Al₂O₃. RPBE has no dispersion term, so can put a state that dispersion binds, as it does a large adsorbed molecule, far too high. The methods' agreement is therefore also counted without it."], "members": [{"member": "hydroxylated bixbyite In₂O₃(111), with 3.4 bridging OH per nm²", "r²SCAN+rVV10": 0.98, "HSE06-D3(BJ)": 1.06, "rev-vdW-DF2": 1.14, "RPBE": 1.85}, {"member": "hydroxylated rutile SnO₂(110), with 4.7 terminal OH and 4.7 bridging OH per nm²", "r²SCAN+rVV10": 1.19, "HSE06-D3(BJ)": 1.25, "rev-vdW-DF2": 1.19, "RPBE": 1.89, "ωB97M-V": 1.38}, {"member": "hydroxylated wurtzite ZnO(0001), with 5.6 bridging OH per nm²", "r²SCAN+rVV10": 0.61, "HSE06-D3(BJ)": 0.73, "rev-vdW-DF2": 0.72, "RPBE": 1.72, "ωB97M-V": 0.76}, {"member": "hydroxylated β-Ga₂O₃(010), with 5.8 terminal OH and 5.8 bridging OH per nm²", "r²SCAN+rVV10": 1.38, "HSE06-D3(BJ)": 1.47, "rev-vdW-DF2": 1.36, "RPBE": 1.97, "ωB97M-V": 1.55}], "agreement": {"margin": 0.03, "all methods but RPBE": {"on_each_member's_sign": {"agree": 4, "disagree": 0}, "on_each_pair's_order": {"agree": 6, "disagree": 0}}, "all methods": {"on_each_member's_sign": {"agree": 4, "disagree": 0}, "on_each_pair's_order": {"agree": 6, "disagree": 0}}, "HSE06-D3(BJ) against r²SCAN+rVV10": {"on_each_member's_sign": {"agree": 4, "disagree": 0}, "on_each_pair's_order": {"agree": 6, "disagree": 0}, "mean_difference": 0.0875, "mean_absolute_difference_as_percent_of_the_mean_size": 8.4, "mean_absolute_difference_in_changes_between_members_as_percent_of_their_mean_size": 7.5}, "rev-vdW-DF2 against r²SCAN+rVV10": {"on_each_member's_sign": {"agree": 4, "disagree": 0}, "on_each_pair's_order": {"agree": 6, "disagree": 0}, "mean_difference": 0.0625, "mean_absolute_difference_as_percent_of_the_mean_size": 7.0, "mean_absolute_difference_in_changes_between_members_as_percent_of_their_mean_size": 25.8}, "ωB97M-V against r²SCAN+rVV10": {"on_each_member's_sign": {"agree": 3, "disagree": 0}, "on_each_pair's_order": {"agree": 3, "disagree": 0}, "mean_difference": 0.17, "mean_absolute_difference_as_percent_of_the_mean_size": 16.0, "mean_absolute_difference_in_changes_between_members_as_percent_of_their_mean_size": 5.2}, "RPBE against r²SCAN+rVV10": {"on_each_member's_sign": {"agree": 4, "disagree": 0}, "on_each_pair's_order": {"agree": 6, "disagree": 0}, "mean_difference": 0.818, "mean_absolute_difference_as_percent_of_the_mean_size": 78.6, "mean_absolute_difference_in_changes_between_members_as_percent_of_their_mean_size": 68.7}}}, {"quantity": "the saddle's energy from the gas, in eV", "methods_and_checks": ["Plane-wave PAW DFT on slabs in the DFT code, with no zero-point terms. A learned potential proposed the structures, r²SCAN+rVV10 converged them, and any other method is a single point on those. This sort of step missed our check against measurements. Against 4 measured apparent activation energies, of silanes with silica's OH and of water with Al–CH₃, with zero-point terms added, r²SCAN+rVV10 was off by 0.27 eV on average (31% of their mean size), and too low in 2. On the same structures the error was 0.26 eV (30%) in HSE06-D3(BJ), 0.28 eV (33%) in rev-vdW-DF2, 0.48 eV (56%) in RPBE. Of 5 differences over 0.3 eV between those cases, r²SCAN+rVV10 had the right sign in 3, and was off by 0.45 eV (55%) on average. One reference was measured in supercritical CO₂, and one is our slope through two measured rates. No barrier of a metal precursor, or on a nitride, was checked. As a rough test of energies, one molecule's ligand exchanges in r²SCAN+rVV10 released this share of a whole cycle's measured heat, which includes the film's condensation: 72% for Al₂O₃. RPBE has no dispersion term, so can put a state that dispersion binds, as it does a large adsorbed molecule, far too high. The methods' agreement is therefore also counted without it."], "members": [{"member": "hydroxylated bixbyite In₂O₃(111), with 3.4 bridging OH per nm²", "r²SCAN+rVV10": 0.24, "HSE06-D3(BJ)": 0.23, "rev-vdW-DF2": 0.59, "RPBE": 1.85}, {"member": "hydroxylated rutile SnO₂(110), with 4.7 terminal OH and 4.7 bridging OH per nm²", "r²SCAN+rVV10": 0.71, "HSE06-D3(BJ)": 0.7, "rev-vdW-DF2": 0.82, "RPBE": 1.89, "ωB97M-V": 0.89}, {"member": "hydroxylated wurtzite ZnO(0001), with 5.6 bridging OH per nm²", "r²SCAN+rVV10": -0.04, "HSE06-D3(BJ)": 0.01, "rev-vdW-DF2": 0.35, "RPBE": 1.72, "ωB97M-V": 0.13}, {"member": "hydroxylated β-Ga₂O₃(010), with 5.8 terminal OH and 5.8 bridging OH per nm²", "r²SCAN+rVV10": 0.73, "HSE06-D3(BJ)": 0.83, "rev-vdW-DF2": 0.87, "RPBE": 1.97, "ωB97M-V": 0.91}], "agreement": {"margin": 0.03, "all methods but RPBE": {"on_each_member's_sign": {"agree": 3, "disagree": 1}, "on_each_pair's_order": {"agree": 5, "disagree": 0, "too_close_to_tell": 1}}, "all methods": {"on_each_member's_sign": {"agree": 3, "disagree": 1}, "on_each_pair's_order": {"agree": 5, "disagree": 0, "too_close_to_tell": 1}}, "HSE06-D3(BJ) against r²SCAN+rVV10": {"on_each_member's_sign": {"agree": 3, "disagree": 0, "too_close_to_tell": 1}, "on_each_pair's_order": {"agree": 5, "disagree": 0, "too_close_to_tell": 1}, "mean_difference": 0.0325, "mean_absolute_difference_as_percent_of_the_mean_size": 9.9, "mean_absolute_difference_in_changes_between_members_as_percent_of_their_mean_size": 14.0}, "rev-vdW-DF2 against r²SCAN+rVV10": {"on_each_member's_sign": {"agree": 3, "disagree": 1}, "on_each_pair's_order": {"agree": 5, "disagree": 0, "too_close_to_tell": 1}, "mean_difference": 0.247, "mean_absolute_difference_as_percent_of_the_mean_size": 57.6, "mean_absolute_difference_in_changes_between_members_as_percent_of_their_mean_size": 37.8}, "ωB97M-V against r²SCAN+rVV10": {"on_each_member's_sign": {"agree": 2, "disagree": 1}, "on_each_pair's_order": {"agree": 2, "disagree": 0, "too_close_to_tell": 1}, "mean_difference": 0.177, "mean_absolute_difference_as_percent_of_the_mean_size": 35.8, "mean_absolute_difference_in_changes_between_members_as_percent_of_their_mean_size": 1.3}, "RPBE against r²SCAN+rVV10": {"on_each_member's_sign": {"agree": 3, "disagree": 1}, "on_each_pair's_order": {"agree": 5, "disagree": 0, "too_close_to_tell": 1}, "mean_difference": 1.45, "mean_absolute_difference_as_percent_of_the_mean_size": 336.6, "mean_absolute_difference_in_changes_between_members_as_percent_of_their_mean_size": 75.9}}}, {"quantity": "the adsorption energy, in eV", "methods_and_checks": ["Plane-wave PAW DFT on slabs in the DFT code, with no zero-point terms. A learned potential proposed the structures, r²SCAN+rVV10 converged them, and any other method is a single point on those. This sort of step missed our check against measurements. Against 4 measured apparent activation energies, of silanes with silica's OH and of water with Al–CH₃, with zero-point terms added, r²SCAN+rVV10 was off by 0.27 eV on average (31% of their mean size), and too low in 2. On the same structures the error was 0.26 eV (30%) in HSE06-D3(BJ), 0.28 eV (33%) in rev-vdW-DF2, 0.48 eV (56%) in RPBE. Of 5 differences over 0.3 eV between those cases, r²SCAN+rVV10 had the right sign in 3, and was off by 0.45 eV (55%) on average. One reference was measured in supercritical CO₂, and one is our slope through two measured rates. No barrier of a metal precursor, or on a nitride, was checked. As a rough test of energies, one molecule's ligand exchanges in r²SCAN+rVV10 released this share of a whole cycle's measured heat, which includes the film's condensation: 72% for Al₂O₃. RPBE has no dispersion term, so can put a state that dispersion binds, as it does a large adsorbed molecule, far too high. The methods' agreement is therefore also counted without it."], "members": [{"member": "hydroxylated bixbyite In₂O₃(111), with 3.4 bridging OH per nm²", "r²SCAN+rVV10": -0.74, "HSE06-D3(BJ)": -0.83, "rev-vdW-DF2": -0.56, "RPBE": 0.37}, {"member": "hydroxylated rutile SnO₂(110), with 4.7 terminal OH and 4.7 bridging OH per nm²", "r²SCAN+rVV10": -0.48, "HSE06-D3(BJ)": -0.55, "rev-vdW-DF2": -0.38, "RPBE": 0.35, "ωB97M-V": -0.49}, {"member": "hydroxylated wurtzite ZnO(0001), with 5.6 bridging OH per nm²", "r²SCAN+rVV10": -0.65, "HSE06-D3(BJ)": -0.69, "rev-vdW-DF2": -0.38, "RPBE": 0.75, "ωB97M-V": -0.64}, {"member": "hydroxylated β-Ga₂O₃(010), with 5.8 terminal OH and 5.8 bridging OH per nm²", "r²SCAN+rVV10": -0.65, "HSE06-D3(BJ)": -0.64, "rev-vdW-DF2": -0.49, "RPBE": 0.57, "ωB97M-V": -0.64}], "agreement": {"margin": 0.03, "all methods but RPBE": {"on_each_member's_sign": {"agree": 4, "disagree": 0}, "on_each_pair's_order": {"agree": 4, "disagree": 1, "too_close_to_tell": 1}}, "all methods": {"on_each_member's_sign": {"agree": 0, "disagree": 4}, "on_each_pair's_order": {"agree": 2, "disagree": 3, "too_close_to_tell": 1}}, "HSE06-D3(BJ) against r²SCAN+rVV10": {"on_each_member's_sign": {"agree": 4, "disagree": 0}, "on_each_pair's_order": {"agree": 5, "disagree": 0, "too_close_to_tell": 1}, "mean_difference": -0.0475, "mean_absolute_difference_as_percent_of_the_mean_size": 8.3, "mean_absolute_difference_in_changes_between_members_as_percent_of_their_mean_size": 42.3}, "rev-vdW-DF2 against r²SCAN+rVV10": {"on_each_member's_sign": {"agree": 4, "disagree": 0}, "on_each_pair's_order": {"agree": 4, "disagree": 0, "too_close_to_tell": 2}, "mean_difference": 0.177, "mean_absolute_difference_as_percent_of_the_mean_size": 28.2, "mean_absolute_difference_in_changes_between_members_as_percent_of_their_mean_size": 67.9}, "ωB97M-V against r²SCAN+rVV10": {"on_each_member's_sign": {"agree": 3, "disagree": 0}, "on_each_pair's_order": {"agree": 2, "disagree": 0, "too_close_to_tell": 1}, "mean_difference": 0.00333, "mean_absolute_difference_as_percent_of_the_mean_size": 1.7, "mean_absolute_difference_in_changes_between_members_as_percent_of_their_mean_size": 11.8}, "RPBE against r²SCAN+rVV10": {"on_each_member's_sign": {"agree": 0, "disagree": 4}, "on_each_pair's_order": {"agree": 2, "disagree": 2, "too_close_to_tell": 2}, "mean_difference": 1.14, "mean_absolute_difference_as_percent_of_the_mean_size": 181.0, "mean_absolute_difference_in_changes_between_members_as_percent_of_their_mean_size": 233.3}}}, {"quantity": "the reaction energy, in eV", "methods_and_checks": ["Plane-wave PAW DFT on slabs in the DFT code, with no zero-point terms. A learned potential proposed the structures, r²SCAN+rVV10 converged them, and any other method is a single point on those. This sort of step missed our check against measurements. Against 4 measured apparent activation energies, of silanes with silica's OH and of water with Al–CH₃, with zero-point terms added, r²SCAN+rVV10 was off by 0.27 eV on average (31% of their mean size), and too low in 2. On the same structures the error was 0.26 eV (30%) in HSE06-D3(BJ), 0.28 eV (33%) in rev-vdW-DF2, 0.48 eV (56%) in RPBE. Of 5 differences over 0.3 eV between those cases, r²SCAN+rVV10 had the right sign in 3, and was off by 0.45 eV (55%) on average. One reference was measured in supercritical CO₂, and one is our slope through two measured rates. No barrier of a metal precursor, or on a nitride, was checked. As a rough test of energies, one molecule's ligand exchanges in r²SCAN+rVV10 released this share of a whole cycle's measured heat, which includes the film's condensation: 72% for Al₂O₃. RPBE has no dispersion term, so can put a state that dispersion binds, as it does a large adsorbed molecule, far too high. The methods' agreement is therefore also counted without it."], "members": [{"member": "hydroxylated bixbyite In₂O₃(111), with 3.4 bridging OH per nm²", "r²SCAN+rVV10": -1.25, "HSE06-D3(BJ)": -1.28, "rev-vdW-DF2": -1.14, "RPBE": -0.42}, {"member": "hydroxylated rutile SnO₂(110), with 4.7 terminal OH and 4.7 bridging OH per nm²", "r²SCAN+rVV10": -1.11, "HSE06-D3(BJ)": -1.14, "rev-vdW-DF2": -0.91, "RPBE": -0.09, "ωB97M-V": -1.15}, {"member": "hydroxylated wurtzite ZnO(0001), with 5.6 bridging OH per nm²", "r²SCAN+rVV10": -1.08, "HSE06-D3(BJ)": -1.05, "rev-vdW-DF2": -0.91, "RPBE": -0.25, "ωB97M-V": -0.99}, {"member": "hydroxylated β-Ga₂O₃(010), with 5.8 terminal OH and 5.8 bridging OH per nm²", "r²SCAN+rVV10": -1.2, "HSE06-D3(BJ)": -1.18, "rev-vdW-DF2": -1.09, "RPBE": -0.43, "ωB97M-V": -1.13}], "agreement": {"margin": 0.03, "all methods but RPBE": {"on_each_member's_sign": {"agree": 4, "disagree": 0}, "on_each_pair's_order": {"agree": 4, "disagree": 0, "too_close_to_tell": 2}}, "all methods": {"on_each_member's_sign": {"agree": 4, "disagree": 0}, "on_each_pair's_order": {"agree": 3, "disagree": 1, "too_close_to_tell": 2}}, "HSE06-D3(BJ) against r²SCAN+rVV10": {"on_each_member's_sign": {"agree": 4, "disagree": 0}, "on_each_pair's_order": {"agree": 5, "disagree": 0, "too_close_to_tell": 1}, "mean_difference": -0.0025, "mean_absolute_difference_as_percent_of_the_mean_size": 2.4, "mean_absolute_difference_in_changes_between_members_as_percent_of_their_mean_size": 38.3}, "rev-vdW-DF2 against r²SCAN+rVV10": {"on_each_member's_sign": {"agree": 4, "disagree": 0}, "on_each_pair's_order": {"agree": 5, "disagree": 0, "too_close_to_tell": 1}, "mean_difference": 0.148, "mean_absolute_difference_as_percent_of_the_mean_size": 12.7, "mean_absolute_difference_in_changes_between_members_as_percent_of_their_mean_size": 55.0}, "ωB97M-V against r²SCAN+rVV10": {"on_each_member's_sign": {"agree": 3, "disagree": 0}, "on_each_pair's_order": {"agree": 1, "disagree": 0, "too_close_to_tell": 2}, "mean_difference": 0.04, "mean_absolute_difference_as_percent_of_the_mean_size": 5.9, "mean_absolute_difference_in_changes_between_members_as_percent_of_their_mean_size": 108.3}, "RPBE against r²SCAN+rVV10": {"on_each_member's_sign": {"agree": 4, "disagree": 0}, "on_each_pair's_order": {"agree": 4, "disagree": 0, "too_close_to_tell": 2}, "mean_difference": 0.863, "mean_absolute_difference_as_percent_of_the_mean_size": 74.4, "mean_absolute_difference_in_changes_between_members_as_percent_of_their_mean_size": 125.0}}}]}